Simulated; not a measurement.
{"formula": "TlSbSiSe4", "space_group": "P2_1/m", "property": "relaxed structure and formation energy", "method": {"name": "r²SCAN+rVV10", "program": "our DFT code"}, "notes": ["The values with spin–orbit coupling rest on a further run, with no atom moved. All the others leave it out. In our tests on six compounds, our DFT code and VASP differed by 0.01 eV per atom on average in the coupling's effect on the formation energy.", "The hull is built from a list of measured and predicted phases of these elements, in the same method. Most of those were relaxed by a learned potential and then loosely by DFT, which in a few left the potential's cell as it was.", "Without spin–orbit coupling, which lowers free atoms of Tl, Pb, Bi and Po, the cohesive energy is too high.", "A label such as Se1 counts that element's sites, in the structure's order.", "Our list of phases has no other structure of this formula, so none was compared.", "The gap in r²SCAN+rVV10 is typically 20 to 30% too narrow, by our tests."], "structure": {"cell": {"a": 6.692, "b": 6.918, "c": 8.846, "beta": 108.93}, "sites": [["Tl", "2e", 0.2484, 0.25, 0.0604], ["Sb", "2e", 0.2359, 0.25, 0.5184], ["Si", "2e", 0.7776, 0.25, 0.6852], ["Se", "2e", 0.577, 0.25, 0.8421], ["Se", "2e", 0.5746, 0.25, 0.4205], ["Se", "4f", -0.0015, 0.0076, 0.2723]], "relaxed_in": "r²SCAN+rVV10", "before_relaxation": {"source": "a calculated one from the Alexandria database", "space_group": "P2_1/m", "cell": {"a": 6.797, "b": 7.04, "c": 9.042, "beta": 108.22}, "sites": [["Tl", "2e", 0.237, 0.25, 0.0633], ["Sb", "2e", 0.24, 0.25, 0.5288], ["Si", "2e", 0.7736, 0.25, 0.678], ["Se", "2e", 0.5662, 0.25, 0.8299], ["Se", "2e", 0.5699, 0.25, 0.4206], ["Se", "4f", 0.0038, 0.0046, 0.2788]]}}, "values": {"formation_energy_eV_per_atom": -0.422, "energy_above_hull_meV_per_atom": 35, "cohesive_energy_eV_per_atom": 3.39, "band_gap_eV": 1.35, "gap_is_direct": false, "least_direct_gap_eV": 1.6, "density_g_per_cm3": 5.75, "volume_Å3_per_atom": 27.67, "magnetic_order": "none", "formation_energy_with_spin_orbit_eV_per_atom": -0.395, "band_gap_with_spin_orbit_eV": 1.28, "least_direct_gap_with_spin_orbit_eV": 1.51, "dimensions_of_bonding": 3, "is_polar": false, "nearest_neighbours_Å": {"Si–Se": 2.22, "Sb–Se": 2.68, "Tl–Se": 3.23}, "neighbours": {"Tl": "8 Se at 3.23 to 3.66 Å [1 more Se at 4.28 Å]", "Sb": "6 Se at 2.68 to 3.31 Å [2 more Se at 3.66 Å]", "Si": "4 Se (1 at 2.22, 2 at 2.28 and 1 at 2.29 Å) [SiSe₄ tetrahedron, angles 103 to 113°]", "Se1": "1 Si at 2.22 Å, 1 Sb at 3.03 Å and 3 Tl (1 at 3.36 and 2 at 3.66 Å)", "Se2": "1 Si at 2.29 Å, 1 Sb at 2.68 Å (Si–Se–Sb 87°) and 1 Tl at 3.23 Å", "Se3": "1 Si at 2.28 Å, 2 Sb at 2.80 and 3.31 Å and 2 Tl at 3.34 and 3.38 Å"}, "shortest_distances_of_other_pairs_Å": {"Sb–Si": 3.44, "Tl–Si": 3.76}, "lowest_mixture_of_other_formulas": [{"formula": "Tl2Si2Se5", "space_group": "C2/c", "share_of_atoms": 0.643, "formation_energy_eV_per_atom": -0.55, "structure_is_by_analogy": true}, {"formula": "Sb2Se3", "space_group": "Pnma", "share_of_atoms": 0.357, "formation_energy_eV_per_atom": -0.289, "structure_is_from": "the Materials Project"}], "energy_above_that_mixture_meV_per_atom": 35}, "notes_on_the_results": {"notes": ["DFT reaches this structure both by itself and after a learned potential has taken the relaxation's first steps. No distortion of lower symmetry was looked for, except any that an order of spins or orbitals brings, so the crystal may be unstable against one.", "Through its 8 Se, Tl shares faces with 2 Sb, edges with 4 Tl and 3 Si, and corners with 2 Tl, 6 Sb and 2 Si. Through its 6 Se, Sb shares faces with 2 Tl, edges with 2 Sb and 2 Si, and corners with 6 Tl and 2 Si. Through its 4 Se, Si shares edges with 3 Tl and 2 Sb, and corners with 2 Tl and 2 Sb.", "The formation energy is relative to hcp Tl, rhombohedral Sb, diamond Si and trigonal Se.", "No moments survive from a start with parallel spins.", "The band gap is indirect, from a point near k = (0.24, 0.22, 0.35) to a point near k = (0, 0.4, 0). The least direct gap lies at the zone-boundary point k = (0.5, 0, 0). Here k is in the reciprocal axes of the conventional cell."], "on_the_method": {"known_error": "On compounds with a large volume per atom in our tests, it missed measured formation enthalpies by 0.06 eV per atom and volumes by 1.7% on average. Its competing phases and elements may have used any of our builds. Put on one zero, their energies agreed within 0.13 meV per atom in nine of ten, but about one magnetic run in fifty ended in another state."}}, "run_times": {"relaxation_and_ground_state": ["The learned potential PET-MAD, first guess at the structure, which DFT may not use (14 atoms): 16 s on 4 vCPUs (AMD EPYC).", "Our DFT code, r²SCAN+rVV10 single point, 3 runs (14 atoms): from 21 s (24 k-points, spin-polarised) to 24 s (3×3×3 k-mesh) on 4 vCPUs (Intel Xeon), summing to 68 s.", "Our DFT code, r²SCAN+rVV10 relaxation, 3 runs (14 atoms): from 9 s (16 k-points, 8 steps) to 20 s (24 k-points, 10 steps) on 16 vCPUs (Intel Xeon), summing to 46 s.", "Our DFT code, r²SCAN+rVV10 single point with band energies, 3 runs (14 atoms, 24 k-points): from 9 s (bands at 66 k-points) to 24 s (bands at 85 k-points) on 16 vCPUs (Intel Xeon), summing to 49 s.", "Our DFT code, r²SCAN+rVV10+SOC single point with band energies (14 atoms, 3×3×3 k-mesh, bands at 15 k-points): 25 s on 16 vCPUs (Intel Xeon).", "Together these used 38 vCPU-minutes."]}}